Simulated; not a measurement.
{"material": "amorphous SiO₂/largely crystalline HfO₂ with an oxide layer of 50% Ba and 50% Bi", "family": "dipole layers between amorphous silica and largely crystalline hafnia", "design": {"dopant": "Ba", "codopant": "Bi", "share": 50}, "added_cations_1e14_per_cm2": {"Ba": 3.63, "Bi": 3.63}, "method": "Learned potentials made this structure. NEP89 quenched the two films, and PET-MAD relaxed them, and then, with every mass set to 25 u, melted the middle of the stack at 5000 K, held it at 3200 K for 4.5 ps, cooled it to 1400 K in 9 ps and then to 100 K, and relaxed it. r²SCAN at 500 eV (PAW, Γ point, dipole correction) then relaxed it for up to 12 steps, towards 0.12 eV/Å. Atoms tagged 0 stayed where the potentials put them, and those tagged 2 moved as one body. The undoped stacks' and crystalline oxides' values were calculated beforehand in the DFT code, with the same PAW files. A threshold shift is the vacuum step of a blank, which is the same stack with a layer of HfO₂, less this stack's.", "check_against_measurements": "This method missed its check: for six elements, differences between mean shifts were 0.32 V off, where 0.25 was allowed and predicting no change gives 0.44. That supports a large change's direction, and not its size. The other quantities are unchecked. No measured shift was compared for Ba. No measured shift was compared for Bi.", "limits": "There is no silicon channel, gate metal or fixed charge, and the layer was put at the interface by hand. The potentials have no explicit long-range electrostatics. PET-MAD's energies favour large dipoles more than r²SCAN's do, so it probably exaggerates differences between layers. The slab's free faces can set its gap. The melt's height is fixed by an assumed volume for each oxide, which the added thickness mostly repeats.", "note": "This is one small glass. Its step scatters from glass to glass by 0.6 to 1.2 V, depending on the layer, so only the mean of many is a prediction. A state's shares are as the DFT code divides it among the atoms, and another division would give other shares.", "zero_of_the_shifts": "The blank only adds HfO₂ to HfO₂, which should shift nothing, yet its vacuum step lies 0.26 ± 0.05 V from that of the stack with no layer, for an unknown cause. So the zero of these shifts is unsure by about that much, and those from the blank were mostly more negative than the measured ones.", "threshold_shift_of_all_cells_V": {"mean": -1.156, "standard_error": 0.077, "cells": 127, "mean_from_the_stack_with_no_layer": -0.893}, "r2SCAN": {"vacuum_step_hafnia_less_silica_eV": -0.623, "slab_gap_eV": 3.526, "highest_filled_state_shares": {"O": 0.8, "Si": 0.0, "Hf": 0.03, "Ba": 0.02, "Bi": 0.15}, "lowest_empty_state_shares": {"O": 0.47, "Si": 0.02, "Hf": 0.09, "Ba": 0.04, "Bi": 0.37}, "threshold_shift_V": -0.653, "largest_force_left_eV_per_angstrom": 0.557, "dopants": {"Ba": {"effective_coordination_number": 4.86, "oxygen_bond_angstrom": 2.659, "share_of_its_oxygens_on_Si": 0.72, "share_of_its_oxygens_on_Hf": 0.28}, "Bi": {"effective_coordination_number": 3.53, "oxygen_bond_angstrom": 2.157, "share_of_its_oxygens_on_Si": 0.62, "share_of_its_oxygens_on_Hf": 0.31}}, "Si_O_Si_bridges": 41, "oxygens_on_one_Si": 14, "O_O_bonds": 0}, "structure_from_the_learned_potentials": {"cell_angstrom": [10.5, 10.5, 30.0], "elements": "O O O O O O Si O Si Si Si O O O O O Si Si Si O O O O O O Si Si Si O O O Si O O O O Si O O O O Si O O O O Si Si O O Si Si O O Si O O O O O Si Si Si Si O O O Si O O O Si O O Hf O O Hf Hf Hf O O O Hf O O O O Hf O O O Hf O O Hf O O O O Hf O Hf O O Hf O O O O O O Hf Hf Hf O Hf Hf O O O Hf Hf O Hf O O O Hf O Hf O O O O O O O O Hf Hf O O Hf O Ba O Bi Bi O O Bi O O O Bi O Ba Ba Ba O O", "tags": "010001100100101110101101100111011110100001101111011100001100000110101010222211121121122122122121222111221222211122111111122211121211212121222211111111111111111111", "positions_angstrom": [[2.609, 7.785, 8.37], [6.436, 5.434, 14.968], [5.663, 5.964, 8.587], [4.306, 8.141, 6.421], [8.296, 1.01, 6.258], [6.018, 7.884, 11.63], [5.363, 4.331, 14.443], [8.242, 5.737, 7.582], [5.286, 4.387, 8.52], [0.734, 7.01, 11.995], [10.488, 8.053, 6.535], [6.395, 3.799, 7.511], [4.813, 1.135, 14.396], [2.153, 3.563, 5.801], [5.198, 3.755, 10.029], [1.283, 9.601, 9.595], [3.98, 2.733, 10.528], [8.825, 5.439, 6.095], [1.267, 8.053, 9.193], [3.838, 4.085, 7.858], [4.509, 1.289, 9.937], [3.73, 2.387, 12.117], [0.274, 1.742, 6.091], [8.482, 8.796, 11.748], [4.293, 10.322, 12.303], [6.728, 1.001, 6.588], [0.624, 3.317, 6.336], [9.79, 9.687, 12.249], [7.686, 7.269, 9.812], [4.919, 3.353, 15.698], [6.477, 1.127, 8.216], [5.63, 0.323, 9.305], [2.096, 6.408, 12.738], [6.692, 10.018, 10.264], [6.333, 1.178, 16.457], [6.797, 8.0, 7.606], [1.086, 3.227, 9.431], [1.538, 8.068, 6.018], [9.853, 0.628, 8.286], [2.889, 5.972, 6.346], [6.051, 10.086, 6.164], [2.236, 7.953, 16.39], [1.33, 1.606, 9.449], [4.785, 4.361, 5.442], [4.174, 7.668, 13.661], [2.636, 3.522, 10.048], [3.751, 1.082, 13.139], [0.309, 0.394, 9.585], [9.567, 6.902, 5.797], [10.1, 5.975, 12.241], [7.221, 8.55, 10.785], [3.152, 6.457, 13.986], [9.976, 4.324, 5.766], [4.895, 9.647, 8.486], [7.15, 6.618, 8.399], [6.222, 2.207, 5.604], [2.947, 7.413, 17.742], [1.245, 7.066, 10.438], [7.487, 4.775, 5.332], [0.604, 3.731, 7.89], [3.409, 4.463, 6.324], [5.507, 8.925, 7.168], [6.265, 3.812, 5.89], [4.9, 1.764, 15.927], [3.172, 9.229, 15.851], [0.049, 7.833, 8.187], [6.032, 3.581, 13.211], [2.859, 7.511, 6.786], [0.511, 8.586, 12.386], [9.984, 9.557, 6.186], [0.03, 3.683, 10.494], [9.77, 0.587, 6.679], [8.794, 3.729, 22.654], [1.802, 8.98, 22.66], [7.045, 10.394, 23.139], [3.545, 1.334, 24.668], [0.07, 4.908, 21.054], [3.535, 1.083, 19.126], [1.757, 3.586, 20.451], [5.296, 2.481, 24.242], [0.08, 10.245, 21.016], [5.07, 4.9, 18.959], [3.55, 9.025, 24.619], [0.042, 0.976, 19.125], [8.432, 7.101, 19.779], [1.798, 6.258, 22.851], [7.048, 6.585, 24.663], [9.22, 9.897, 18.827], [7.046, 5.144, 23.137], [1.797, 3.73, 22.656], [7.047, 3.95, 17.669], [5.3, 3.727, 22.655], [3.546, 10.393, 23.142], [0.349, 7.769, 20.308], [8.796, 8.978, 22.657], [7.039, 5.792, 18.829], [0.048, 6.585, 24.665], [5.295, 1.007, 22.853], [7.047, 1.335, 24.663], [7.47, 2.244, 20.136], [10.383, 6.133, 19.258], [8.946, 4.741, 19.011], [8.796, 2.482, 24.239], [3.548, 3.776, 24.613], [1.775, 2.248, 18.837], [1.799, 7.729, 24.243], [1.797, 1.008, 22.852], [0.046, 1.336, 24.666], [3.549, 6.583, 24.664], [3.478, 2.437, 20.706], [7.379, 6.846, 17.212], [1.782, 5.199, 19.122], [0.047, 10.395, 23.141], [3.547, 5.144, 23.137], [8.894, 8.901, 20.46], [7.04, 9.694, 20.921], [5.222, 3.548, 20.468], [3.602, 6.229, 19.308], [3.569, 4.922, 21.0], [3.545, 10.296, 20.981], [0.836, 8.782, 16.275], [5.298, 7.73, 24.239], [1.797, 2.481, 24.241], [0.046, 9.026, 24.617], [5.19, 8.959, 20.443], [3.36, 7.743, 20.587], [9.251, 1.864, 17.873], [8.797, 1.005, 22.851], [1.816, 9.077, 20.546], [5.295, 8.979, 22.654], [7.255, 2.115, 18.111], [1.777, 10.229, 18.875], [5.298, 6.256, 22.849], [10.461, 2.398, 20.574], [7.044, 9.027, 24.613], [4.843, 9.982, 18.8], [7.047, 3.778, 24.615], [6.98, 4.784, 20.932], [0.044, 3.777, 24.612], [0.047, 5.145, 23.138], [8.798, 7.73, 24.242], [8.798, 6.257, 22.851], [5.573, 7.33, 19.308], [8.813, 3.595, 20.627], [3.641, 1.262, 16.835], [7.598, 1.596, 13.788], [2.281, 1.009, 13.82], [3.989, 8.385, 11.718], [1.811, 0.348, 15.836], [8.968, 6.787, 14.789], [8.938, 3.727, 14.05], [8.471, 4.935, 15.772], [5.248, 2.165, 18.944], [10.283, 6.677, 17.384], [3.914, 5.043, 14.036], [9.164, 8.114, 16.383], [9.524, 10.482, 13.579], [5.547, 8.672, 16.756], [0.746, 3.678, 12.808], [7.673, 5.666, 12.506], [2.319, 6.714, 15.336], [10.009, 0.264, 10.993]]}, "structure_after_r2SCAN": {"cell_angstrom": [10.5, 10.5, 30.0], "elements": "O O O O O O Si O Si Si Si O O O O O Si Si Si O O O O O O Si Si Si O O O Si O O O O Si O O O O Si O O O O Si Si O O Si Si O O Si O O O O O Si Si Si Si O O O Si O O O Si O O Hf O O Hf Hf Hf O O O Hf O O O O Hf O O O Hf O O Hf O O O O Hf O Hf O O Hf O O O O O O Hf Hf Hf O Hf Hf O O O Hf Hf O Hf O O O Hf O Hf O O O O O O O O Hf Hf O O Hf O Ba O Bi Bi O O Bi O O O Bi O Ba Ba Ba O O", "tags": "010001100100101110101101100111011110100001101111011100001100000110101010222211121121122122122121222111221222211122111111122211121211212121222211111111111111111111", "positions_angstrom": [[2.609, 7.785, 8.37], [6.27, 5.681, 15.084], [5.663, 5.964, 8.587], [4.306, 8.141, 6.421], [8.296, 1.01, 6.258], [5.879, 7.946, 11.588], [5.199, 4.589, 14.543], [8.242, 5.737, 7.582], [5.286, 4.387, 8.52], [0.61, 7.149, 12.018], [10.488, 8.053, 6.535], [6.395, 3.799, 7.511], [4.648, 1.414, 14.53], [2.153, 3.563, 5.801], [5.206, 3.754, 10.02], [1.281, 9.65, 9.57], [3.962, 2.768, 10.515], [8.825, 5.439, 6.095], [1.267, 8.094, 9.192], [3.838, 4.085, 7.858], [4.467, 1.301, 9.93], [3.743, 2.495, 12.109], [0.274, 1.742, 6.091], [8.358, 8.811, 11.792], [4.351, 10.482, 12.473], [6.728, 1.001, 6.588], [0.624, 3.317, 6.336], [9.624, 9.782, 12.256], [7.628, 7.3, 9.824], [4.656, 3.668, 15.792], [6.477, 1.127, 8.216], [5.602, 0.346, 9.298], [1.927, 6.553, 12.818], [6.648, 10.06, 10.275], [6.058, 1.572, 16.669], [6.797, 8.0, 7.606], [1.065, 3.272, 9.46], [1.538, 8.068, 6.018], [9.853, 0.628, 8.286], [2.889, 5.972, 6.346], [6.051, 10.086, 6.164], [2.052, 8.285, 16.356], [1.261, 1.651, 9.535], [4.785, 4.361, 5.442], [4.014, 7.893, 13.666], [2.633, 3.551, 10.01], [3.694, 1.259, 13.196], [0.27, 0.415, 9.603], [9.567, 6.902, 5.797], [9.959, 6.118, 12.226], [7.13, 8.578, 10.786], [3.002, 6.689, 14.028], [9.976, 4.324, 5.766], [4.895, 9.647, 8.486], [7.15, 6.618, 8.399], [6.222, 2.207, 5.604], [2.738, 7.872, 17.76], [1.201, 7.175, 10.487], [7.487, 4.775, 5.332], [0.604, 3.731, 7.89], [3.409, 4.463, 6.324], [5.507, 8.925, 7.168], [6.265, 3.812, 5.89], [4.631, 2.09, 16.041], [2.981, 9.547, 15.774], [0.049, 7.833, 8.187], [5.908, 3.804, 13.352], [2.859, 7.511, 6.786], [0.373, 8.719, 12.422], [9.984, 9.557, 6.186], [0.037, 3.791, 10.518], [9.77, 0.587, 6.679], [8.449, 4.332, 22.761], [1.456, 9.583, 22.768], [6.699, 10.997, 23.247], [3.199, 1.937, 24.776], [-0.305, 5.473, 21.146], [3.148, 1.636, 19.281], [1.428, 4.184, 20.612], [4.951, 3.084, 24.349], [-0.258, 10.825, 21.136], [4.757, 5.494, 19.093], [3.205, 9.628, 24.727], [-0.259, 1.553, 19.433], [8.106, 7.727, 19.836], [1.452, 6.862, 22.959], [6.702, 7.188, 24.771], [8.934, 10.506, 18.912], [6.701, 5.747, 23.245], [1.452, 4.334, 22.764], [6.694, 4.42, 17.842], [4.954, 4.33, 22.762], [3.2, 10.996, 23.25], [-0.003, 8.355, 20.44], [8.451, 9.581, 22.765], [6.714, 6.36, 18.978], [-0.297, 7.188, 24.773], [4.95, 1.61, 22.961], [6.702, 1.938, 24.771], [6.73, 2.959, 20.471], [10.035, 6.698, 19.417], [8.581, 5.342, 19.151], [8.45, 3.085, 24.346], [3.202, 4.379, 24.721], [1.379, 2.815, 18.994], [1.453, 8.332, 24.351], [1.452, 1.611, 22.96], [-0.299, 1.939, 24.774], [3.203, 7.186, 24.772], [3.135, 3.008, 20.838], [7.117, 7.308, 17.273], [1.448, 5.782, 19.258], [-0.299, 10.998, 23.249], [3.202, 5.747, 23.245], [8.559, 9.497, 20.548], [6.717, 10.302, 21.013], [4.886, 4.134, 20.614], [3.275, 6.772, 19.417], [3.204, 5.524, 21.127], [3.202, 10.873, 21.09], [0.636, 9.076, 16.195], [4.952, 8.334, 24.347], [1.451, 3.084, 24.349], [-0.3, 9.629, 24.724], [4.871, 9.545, 20.567], [3.04, 8.325, 20.655], [8.68, 2.659, 18.816], [8.451, 1.608, 22.959], [1.499, 9.609, 20.686], [4.95, 9.582, 22.762], [6.69, 2.629, 18.398], [1.451, 10.764, 19.025], [4.952, 6.859, 22.956], [10.198, 2.961, 20.913], [6.699, 9.63, 24.721], [4.581, 10.62, 18.956], [6.701, 4.381, 24.723], [6.658, 5.455, 21.036], [-0.302, 4.38, 24.72], [-0.299, 5.748, 23.246], [8.452, 8.334, 24.35], [8.452, 6.86, 22.959], [5.281, 7.942, 19.411], [8.454, 4.052, 20.664], [3.316, 1.606, 16.873], [7.452, 1.852, 13.963], [2.17, 1.203, 13.753], [3.904, 8.626, 11.746], [1.599, 0.634, 15.769], [8.768, 7.028, 14.873], [8.822, 3.954, 14.304], [8.248, 5.243, 15.966], [4.74, 2.834, 18.946], [10.013, 7.119, 17.494], [3.779, 5.287, 14.064], [8.908, 8.448, 16.381], [9.304, 10.64, 13.538], [5.281, 9.19, 16.966], [0.592, 3.879, 12.891], [7.542, 5.891, 12.667], [2.196, 6.983, 15.387], [9.894, 0.257, 10.948]]}, "run_times": ["melt and quench of 2 cells with the learned potential PET-MAD, 64 runs (162 atoms): 2,281 to 5,493 s each on 4 vCPUs (AMD EPYC, Intel Xeon).", "r²SCAN relaxation, 128 runs (162 atoms): 98 to 1,058 s each on 16 vCPUs (AMD EPYC, Intel Xeon).", "HSE06 single point, 4 runs (162 atoms): 398 to 1,083 s each on 16 vCPUs (AMD EPYC, Intel Xeon)."]}